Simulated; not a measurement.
{"formula": "Zn3WN4", "space_group": "Pmn2_1", "property": "point defect", "of": {"defect": "interstitial W"}, "method": {"name": "HSE06 supercell at one k-point, with the atoms held where r²SCAN left them after a search in PBEsol, and corrected for its size", "program": "VASP 6.6.1, with our DFT code for the band gap and the permittivities, and pydefect 0.10.1 for the correction", "known_error": "This sort of defect wasn't checked systematically, but donors' levels deeper than 0.1 eV were 0.3 eV from measured ones on average, and anion vacancies' 0.5 eV."}, "notes": ["Charges from +6 to −2 were calculated, in a supercell of 64 atoms whose images lie 10.1 Å apart. There, at one mean-value k-point, away from Γ, VASP relaxed 29 defect structures with PBEsol, and then, with r²SCAN, the best at each charge that the defect held. A relaxation stops, often at its first step in the second functional, once it is predicted to gain under 4 meV more in the first or 8 meV in the second, and that gain is counted. One that runs out of steps may have up to 50 meV left. The size correction (after Kumagai and Oba) uses a static permittivity of 11.4 to 13.6 by axis.", "Each charge's spin was chosen at a k-point that splits degenerate levels, and in PBEsol unless another came close there, so a higher one may be the true one. Only its likeliest places were calculated, so a lower one may have been missed. Only the nearest neighbours are listed, so longer bonds may be left out.", "The remaining notes are on the crystal's structure and ground state.", "The gap in r²SCAN is typically 20 to 30% too narrow, by our tests."], "caution": "Some of these results are doubtful; see the notes after them.", "values": {"host_band_gap_eV": 3.84, "stable_charges": [6, 5, 4, 3, 2, 1, 0, -1, -2], "transition_levels": [{"charges": "+6/+5", "above_valence_band_eV": 0.15, "below_conduction_band_eV": 3.69}, {"charges": "+5/+4", "above_valence_band_eV": 0.45, "below_conduction_band_eV": 3.39}, {"charges": "+4/+3", "above_valence_band_eV": 1.53, "below_conduction_band_eV": 2.32}, {"charges": "+3/+2", "above_valence_band_eV": 1.69, "below_conduction_band_eV": 2.16}, {"charges": "+2/+1", "above_valence_band_eV": 2.15, "below_conduction_band_eV": 1.69}, {"charges": "+1/0", "above_valence_band_eV": 2.71, "below_conduction_band_eV": 1.13}, {"charges": "0/-1", "above_valence_band_eV": 2.78, "below_conduction_band_eV": 1.06}, {"charges": "-1/-2", "above_valence_band_eV": 3.65, "below_conduction_band_eV": 0.19}]}, "structure": {"cell": {"a": 6.514, "b": 5.634, "c": 5.309}, "sites": [["Zn", "2a", 0, 0.1676, 0], ["Zn", "4b", 0.2487, 0.3324, 0.4993], ["W", "2a", 0, 0.83, 0.5], ["N", "2a", 0, 0.1433, 0.6163], ["N", "2a", 0, 0.8292, 0.1498], ["N", "4b", 0.2366, 0.6735, 0.6159]], "relaxed_in": "r²SCAN", "starting_structure": "a calculated one from the Materials Project"}, "ground_state": {"method": "r²SCAN", "program": "our DFT code", "energy_above_hull_meV_per_atom": 0, "magnetic_order": "none"}, "notes_on_the_results": {"notes": ["VASP then ran HSE06 on nine of the defect's structures and on the perfect cell, with the atoms held. Those are the states that were stable in r²SCAN or might become so, with any other spin that lay lowest in PBEsol but that neither of the two could hold, and the hybrid hasn't tested any other charge. The valence-band top is the perfect cell's highest level, moved by r²SCAN's step from its k-point to the true top, and the gap of 3.8 eV is HSE06's by our DFT code. These values leave out spin–orbit coupling, which hardly changes the ground state's gap.", "As the Fermi level rises through the gap, the defect's charge goes from +6 to +5, then +4, then +3, then +2, then +1, then 0, then −1, then −2. (+6/+5) lies 0.15 eV above the valence-band top and 3.69 eV below the conduction-band bottom. (+5/+4) lies 0.45 eV above the valence-band top and 3.39 eV below the conduction-band bottom. (+4/+3) lies 1.53 eV above the valence-band top and 2.32 eV below the conduction-band bottom. (+3/+2) lies 1.69 eV above the valence-band top and 2.16 eV below the conduction-band bottom. (+2/+1) lies 2.15 eV above the valence-band top and 1.69 eV below the conduction-band bottom. (+1/0) lies 2.71 eV above the valence-band top and 1.13 eV below the conduction-band bottom. (0/−1) lies 2.78 eV above the valence-band top and 1.06 eV below the conduction-band bottom. (−1/−2) lies 3.65 eV above the valence-band top and 0.19 eV below the conduction-band bottom.", "Counting from the valence-band top, the study from r²SCAN's energies, in the same gap, has (+6/+5) at 0.25 eV; (+5/+4) at 0.42 eV; (+4/+3) at 1.57 eV; (+3/+2) at 1.68 eV; (+2/+1) at 2.14 eV; (+1/0) at 2.64 eV; (0/−1) at 2.80 eV; (−1/−2) at 3.60 eV.", "At a charge of +4, it has 4 N at 1.91 to 2.04 Å, and 3 Zn atoms have moved 0.5 to 0.7 Å away from it. At a charge of +3, with one unpaired electron and 58% of the atoms' spin on one W, it has 4 N at 1.96 to 2.16 Å. At a charge of +5, with one unpaired electron and 61% of the atoms' spin on one W, it has 4 N at 1.87 to 2.01 Å, and 2 Zn atoms have moved 0.9 Å away from it. At a charge of +2, with two unpaired electrons and 67% of the atoms' spin on one W, it has 3 N at 1.94 Å. At a charge of +6, it has 4 N at 1.83 to 2.00 Å, and 2 Zn atoms have moved 0.9 Å away from it.", "At a charge of +3, HSE06 leaves a force of 0.8 eV/Å, net of any in the perfect cell, on an atom, so that state might gain up to some tenths of an eV by relaxing.", "Where W has a partly filled d or f shell, its levels are less sure, since its structures and spins come from semilocal functionals, and a hybrid too can misplace such a shell. That near the valence-band top, and at so high a charge, (+6/+5) may not lie in the gap at all, given the error of the correction for the cell's size. That near the conduction-band bottom, and at so high a charge, (−1/−2) may not lie in the gap at all, given the error of the correction for the cell's size. At a charge of +6 the correction for the cell's size is 6.6 eV. It takes the charge as a point, and hasn't been tested here at so high a charge, so what rests on that state is less sure than usual.", "In r²SCAN another spin lay about as low at a charge of +2. The hybrid may not have been run with that spin, so such a charge may be more stable than it seems here.", "The charges +3 and 0 are stable by 0.08 eV at most, which is within this method's error, so they may not all be stable. HSE06 often makes so wide a gap too narrow, by a few tenths of an eV or, in the widest, by over 2 eV, so levels may lie further from one edge or both than is given, and one just inside the true gap may be missed."]}, "run_times": {"this_property": ["Our DFT code, r²SCAN single point (16 atoms, 48 k-points): 11 s on 4 vCPUs (AMD EPYC).", "Our DFT code, HSE06 single point with band energies (16 atoms, 54 k-points, bands at 6 k-points): 1.8 min on 16 vCPUs (AMD EPYC).", "Our DFT code, r²SCAN single point with band energies (16 atoms, 108 k-points, bands at 4 k-points): 21 s on 4 vCPUs (AMD EPYC).", "Our DFT code, r²SCAN DFPT Γ-point phonons, permittivity and Born charges with their ground state (16 atoms, 48 k-points, further k-points of its own for the field's response): 45 s on 16 vCPUs (AMD EPYC).", "pydefect, finite-size charge corrections, 44 runs: 1 to 4 s each on 4 vCPUs, summing to 1.8 min.", "Its runs, timed or not, include those on the perfect crystal, and the semilocal search for the defect's structures."]}}